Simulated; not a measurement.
{"title": "The residual resistivity of Ni3Si (L12) with vacancies on sites of Si, 5.8 for each 100 of all its sites, which is 23% of its Si sites: a null result", "composition, at.%": {"Si": 20.4, "Ni": 79.6}, "the perfect crystal": "Ni3Si (L12), Pm-3m (221)", "series": ["The residual resistivity of Ni3Si (L12) with vacancies on sites of Si", "The residual resistivity of Ni3Si (L12) with defects, about 6 for each 100 of all the crystal's sites", "The residual resistivity of silicides with vacancies on sites of Si, about 6 for each 100 of all the crystal's sites"], "method": "The Kubo–Greenwood formula, summed by our own script on the levels and velocities of plane-wave PAW DFT in VASP 6.6.1, in PBEsol, r²SCAN and LDA, all on structures that PBEsol relaxed at 400 eV on 2×2×2 k-points. Each method has one self-consistent run on each cell, on 8 other inequivalent k-points, at 400 eV, with a Gaussian smearing of 0.1 eV and the PBE PAW datasets Si and Ni. The moments are collinear and began parallel, but were free to turn over, and no other magnetic order was tried. Each spin's resistivity is fitted alone, and the two are combined in parallel, as if no spin flipped. PBEsol comes first, since r²SCAN tends to overestimate metals' moments. Since weak moments are easily lost, each run's charge first settled without spin, and moments of 0.4 μB on each Ni then had 20 steps of plain mixing, before Pulay's. The atoms' relaxation lacked that care, and may have had smaller moments or none. The perfect crystal was run without spin. A periodic cell conducts perfectly by itself, so each one's conductivity, as a mean over directions, was summed with an added scattering rate η of 0.1 to 0.5 eV (a Lorentzian's half width), and fitted to 1/(ρ + aη) + cη. The result is the cells' mean ρ, and the extrapolation is our own. The atoms are at rest, so it leaves out phonons, as well as grain boundaries, surfaces, spin–orbit coupling and localisation beyond the cell.", "structures found by": "Three supercells of different shapes each had 52 Si and 156 Ni sites. In each, 12 random Si atoms were taken out. Each cell was shaken and relaxed on the learned potential PET-MAD, and PBEsol then relaxed its atoms and its cell. The disorder is frozen in, and wasn't annealed. We didn't calculate whether the crystal would hold so much, or would hold it in this form, so a real film may instead have other defects, clusters or a second phase.", "our tests": "We compared about 680 of our results with about 3 defects for each 100 sites, in PBEsol, with the dilute limit by another method and program, which they needn't match exactly. In hosts with ample carriers, about 530 defects with no spin gave a median of 0.99 times that limit, with four fifths between 0.78 and 1.22 times, and all between 0.3 and 2.5. Another 70 weak scatterers, whose limit is under 5 µΩ·cm, gave 0.8 to 2.3 times, and 34 that were run with spin 0.2 to 1.9. In semimetals and other hosts with few carriers, 46 gave 0.1 to 3.3 times. That leaves out the cases that we call unresolved and ten whose guests lay in another place, and no larger amount was compared. The functionals share these errors, so their spread is no bound on them.", "lab check": "This method narrowly passed its lab check on crystals. r²SCAN (or PBEsol, for three with moments) was off by a factor of 1.32 on average, where our limit for passing is 1.35, against the measured residual resistivities of 21 crystals with 2 to 26% of vacancies or solutes. It gave 0.6 to 1.3 times the measured value, but 3.5 times for one nitride whose perfect crystal is unstable. It put in the right order all ten pairs that differ only in amount, and whose measured values differ by over 20%. None had interstitials or exchanged atoms, and none was of NiAl, TiN, Ru, Mo, Rh or Ir.", "results": {"PBEsol": {"the residual resistivity, in µΩ·cm": null, "what the fit gave, which isn't to be taken as the resistivity, µΩ·cm": 82.0, "the same for the perfect crystal, which should give zero, µΩ·cm": 45.7, "states at the Fermi level, per eV and atom": 0.97, "the perfect crystal's states there": 0.49, "mean and largest size of an atom's moment, μB": [0.16, 0.65], "each cell's net moment and the sum of its atoms' moments' sizes, μB": [[30.6, 31.4], [30.2, 31.0], [30.6, 31.4]]}, "r²SCAN": {"the residual resistivity, in µΩ·cm": null, "what the fit gave, which isn't to be taken as the resistivity, µΩ·cm": 84.2, "the same for the perfect crystal, which should give zero, µΩ·cm": 34.9, "states at the Fermi level, per eV and atom": 0.64, "the perfect crystal's states there": 0.51, "mean and largest size of an atom's moment, μB": [0.24, 0.8], "each cell's net moment and the sum of its atoms' moments' sizes, μB": [[46.4, 47.8], [47.1, 48.3], [46.6, 47.9]]}, "LDA": {"the residual resistivity, in µΩ·cm": null, "what the fit gave, which isn't to be taken as the resistivity, µΩ·cm": 73.9, "the same for the perfect crystal, which should give zero, µΩ·cm": 47.8, "states at the Fermi level, per eV and atom": 1.2, "the perfect crystal's states there": 0.48, "mean and largest size of an atom's moment, μB": [0.08, 0.44], "each cell's net moment and the sum of its atoms' moments' sizes, μB": [[15.0, 15.0], [14.0, 14.0], [16.7, 16.8]]}}, "the relaxed cells, in PBEsol": {"density, g/cm³": 8.09, "the perfect crystal's density, g/cm³": 8.19, "swelling over the perfect crystal with as many sites, % by volume (unsure by 0.5 points or more)": -2.0, "the largest principal strain of any cell against the perfect crystal, at equal volumes, % (unsure by up to 2 points)": 0.7, "rms move of the atoms from their sites, Å": 0.04, "shortest and typical distance from an atom of the first element to the nearest of the second, Å": {"Si–Si": [3.38, 3.42], "Si–Ni": [2.36, 2.4], "Ni–Ni": [2.33, 2.42]}}, "the first cell": {"vectors, Å": [[0.0, -10.316, -6.879], [-0.002, -6.88, 10.322], [-13.751, -0.001, 0.001]], "atoms, Å": [["Si", -10.27, -13.8, 0.01], ["Si", -10.25, -13.76, 3.44], ["Si", -10.3, -10.3, -3.43], ["Si", -10.31, -10.28, 0.01], ["Si", -10.27, -10.3, 3.47], ["Si", -10.27, -10.29, 6.88], ["Si", -10.25, -6.87, -3.42], ["Si", -10.27, -6.89, 3.45], ["Si", -10.33, -3.46, -0.01], ["Si", -10.29, -3.46, 3.44], ["Si", -10.32, -6.88, 10.27], ["Si", -6.84, -10.28, -3.45], ["Si", -6.87, -10.35, 0.02], ["Si", -6.84, -10.35, 3.48], ["Si", -6.9, -6.88, 0.01], ["Si", -6.9, -6.87, 6.86], ["Si", -6.88, -3.45, -0.05], ["Si", -6.87, -3.46, 3.47], ["Si", -6.86, -17.13, 3.44], ["Si", -3.49, -13.75, 0.06], ["Si", -3.45, -10.33, 0.02], ["Si", -3.49, -10.33, 6.84], ["Si", -3.5, -6.89, -3.49], ["Si", -3.45, -6.89, 0.0], ["Si", -3.49, -6.91, 3.45], ["Si", -3.44, -6.87, 6.87], ["Si", -3.41, -3.44, -0.01], ["Si", -3.45, -3.4, 3.44], ["Si", -3.45, -17.16, 3.46], ["Si", -13.74, -13.81, 0.01], ["Si", -0.04, -13.75, 3.44], ["Si", -0.05, -10.32, -3.44], ["Si", -0.01, -10.31, 0.01], ["Si", -0.05, -10.32, 3.45], ["Si", -0.01, -10.28, 6.91], ["Si", -0.01, -6.88, -3.44], ["Si", -13.71, -6.83, 0.0], ["Si", -13.75, -6.88, 3.49], ["Si", -0.01, -3.44, 3.41], ["Si", 0.0, -6.91, 10.28], ["Ni", -10.3, -12.03, 1.73], ["Ni", -8.58, -12.03, 0.01], ["Ni", -8.56, -13.76, 1.71], ["Ni", -10.29, -12.02, 5.17], ["Ni", -8.56, -12.05, 3.45], ["Ni", -8.56, -13.76, 5.18], ["Ni", -10.31, -8.59, -1.71], ["Ni", -8.57, -8.59, -3.44], ["Ni", -8.59, -10.31, -1.72], ["Ni", -10.3, -8.59, 1.74], ["Ni", -8.59, -8.6, 0.01], ["Ni", -8.58, -10.32, 1.74], ["Ni", -10.29, -8.58, 5.18], ["Ni", -8.56, -8.59, 3.45], ["Ni", -8.55, -10.32, 5.19], ["Ni", -10.31, -8.59, 8.59], ["Ni", -8.58, -8.59, 6.88], ["Ni", -8.58, -3.44, -1.73], ["Ni", -10.3, -5.16, -1.72], ["Ni", -8.55, -5.17, -3.43], ["Ni", -8.57, -6.88, -1.72], ["Ni", -10.31, -5.18, 1.72], ["Ni", -8.61, -5.17, 0.0], ["Ni", -8.58, -6.88, 1.72], ["Ni", -10.3, -5.19, 5.17], ["Ni", -8.57, -5.18, 3.44], ["Ni", -8.57, -6.88, 5.17], ["Ni", -10.3, -15.49, 1.71], ["Ni", -8.58, -5.16, 6.88], ["Ni", -8.59, -6.87, 8.59], ["Ni", -10.31, -1.72, 1.71], ["Ni", -8.59, -1.72, -0.01], ["Ni", -8.59, -3.44, 1.71], ["Ni", -10.31, -12.04, -1.72], ["Ni", -8.59, -12.03, -3.44], ["Ni", -8.58, -13.76, -1.71], ["Ni", -10.3, -8.6, -5.16], ["Ni", -8.57, -15.46, 3.44], ["Ni", -8.59, -10.31, -5.17], ["Ni", -6.87, -12.06, 1.74], ["Ni", -5.17, -12.04, 0.02], ["Ni", -5.2, -13.75, 1.74], ["Ni", -6.87, -12.08, 5.17], ["Ni", -5.19, -12.11, 3.45], ["Ni", -5.2, -13.76, 5.16], ["Ni", -6.87, -8.6, -1.71], ["Ni", -5.16, -8.59, -3.44], ["Ni", -5.14, -10.32, -1.72], ["Ni", -6.87, -8.62, 1.73], ["Ni", -5.16, -8.62, 0.01], ["Ni", -5.14, -10.34, 1.77], ["Ni", -6.87, -8.6, 5.17], ["Ni", -5.18, -8.6, 3.44], ["Ni", -5.17, -10.34, 5.15], ["Ni", -6.87, -8.58, 8.59], ["Ni", -5.17, -8.6, 6.88], ["Ni", -5.16, -3.44, -1.74], ["Ni", -6.88, -5.17, -1.72], ["Ni", -5.2, -5.18, -3.45], ["Ni", -5.18, -6.89, -1.72], ["Ni", -6.88, -5.15, 1.7], ["Ni", -5.15, -5.16, -0.01], ["Ni", -5.18, -6.88, 1.72], ["Ni", -6.87, -5.16, 5.17], ["Ni", -5.17, -5.15, 3.44], ["Ni", -5.17, -6.87, 5.16], ["Ni", -6.87, -15.45, 1.71], ["Ni", -5.17, -5.15, 6.89], ["Ni", -5.16, -6.87, 8.6], ["Ni", -6.87, -1.71, 1.71], ["Ni", -5.16, -1.71, -0.01], ["Ni", -5.16, -3.43, 1.71], ["Ni", -6.87, -12.03, -1.72], ["Ni", -5.15, -12.03, -3.44], ["Ni", -5.17, -13.75, -1.7], ["Ni", -6.87, -8.57, -5.16], ["Ni", -5.17, -15.42, 3.44], ["Ni", -5.14, -10.3, -5.16], ["Ni", -3.45, -12.06, 1.77], ["Ni", -1.73, -12.06, 0.02], ["Ni", -1.73, -13.76, 1.74], ["Ni", -3.46, -12.06, 5.12], ["Ni", -1.74, -12.03, 3.45], ["Ni", -1.73, -13.75, 5.15], ["Ni", -3.44, -8.6, -1.72], ["Ni", -1.74, -8.6, -3.44], ["Ni", -1.73, -10.32, -1.7], ["Ni", -3.45, -8.6, 1.73], ["Ni", -1.71, -8.58, 0.01], ["Ni", -1.74, -10.32, 1.72], ["Ni", -3.46, -8.62, 5.15], ["Ni", -1.73, -8.6, 3.45], ["Ni", -1.75, -10.32, 5.17], ["Ni", -3.45, -8.59, 8.6], ["Ni", -1.75, -8.59, 6.88], ["Ni", -1.74, -3.44, -1.74], ["Ni", -3.45, -5.18, -1.74], ["Ni", -1.75, -12.05, 6.87], ["Ni", -1.73, -6.87, -1.73], ["Ni", -3.45, -5.16, 1.73], ["Ni", -1.72, -5.16, 0.0], ["Ni", -1.72, -6.87, 1.73], ["Ni", -3.45, -5.15, 5.16], ["Ni", -1.74, -5.16, 3.44], ["Ni", -1.74, -6.88, 5.17], ["Ni", -3.45, -15.45, 1.74], ["Ni", -1.74, -5.16, 6.89], ["Ni", -1.73, -6.87, 8.59], ["Ni", -3.44, -1.71, 1.71], ["Ni", -1.72, -1.72, -0.01], ["Ni", -1.72, -3.44, 1.71], ["Ni", -3.45, -12.04, -1.69], ["Ni", -1.73, -12.03, -3.44], ["Ni", -1.73, -13.76, -1.71], ["Ni", -3.45, -8.57, -5.18], ["Ni", -1.73, -15.48, 3.44], ["Ni", -1.73, -10.31, -5.17], ["Ni", -13.75, -12.05, 1.72], ["Ni", -12.02, -12.05, 0.01], ["Ni", -12.02, -13.76, 1.73], ["Ni", 0.0, -12.03, 5.19], ["Ni", -12.03, -12.03, 3.45], ["Ni", -12.02, -13.75, 5.17], ["Ni", 0.0, -8.59, -1.72], ["Ni", -12.03, -8.6, -3.44], ["Ni", -12.04, -10.32, -1.71], ["Ni", 0.0, -8.59, 1.74], ["Ni", -12.03, -8.58, 0.01], ["Ni", -12.03, -10.31, 1.73], ["Ni", -0.01, -8.59, 5.18], ["Ni", -12.03, -8.6, 3.46], ["Ni", -12.03, -10.31, 5.17], ["Ni", -0.01, -8.59, 8.57], ["Ni", -12.02, -8.58, 6.88], ["Ni", -12.03, -3.44, -1.72], ["Ni", -0.01, -5.14, -1.73], ["Ni", -12.01, -12.03, 6.89], ["Ni", -12.02, -6.87, -1.73], ["Ni", -13.75, -5.16, 1.73], ["Ni", -12.02, -5.16, 0.0], ["Ni", -12.03, -6.88, 1.74], ["Ni", 0.0, -5.17, 5.17], ["Ni", -12.02, -5.16, 3.45], ["Ni", -12.02, -6.88, 5.18], ["Ni", 0.0, -15.49, 1.71], ["Ni", -12.02, -5.18, 6.88], ["Ni", -12.03, -6.88, 8.58], ["Ni", -0.01, -1.72, 1.71], ["Ni", -12.04, -1.73, -0.02], ["Ni", -12.03, -3.45, 1.72], ["Ni", 0.0, -12.05, -1.71], ["Ni", -12.03, -12.03, -3.44], ["Ni", -12.02, -3.45, 5.16], ["Ni", 0.0, -8.6, -5.17], ["Ni", -12.03, -15.47, 3.44], ["Ni", -12.03, -10.32, -5.18]]}, "notes_on_the_results": {"doubts": ["This method couldn't resolve the resistivity, so none is given. The perfect crystal should give zero, but on average over the functionals it gives over half as much as these cells, as the fit can take low transitions between a crystal's own bands for scattering."]}, "run_times": ["relaxations with the learned potential PET-MAD, and not DFT, 4 runs (196 to 208 atoms): 36 to 1,523 s each on 4 vCPUs (AMD EPYC, Intel Xeon).", "PBEsol test for moments, in VASP, 4 runs (196 to 208 atoms): 2,931 to 6,045 s each on 32 vCPUs (AMD EPYC).", "PBEsol relaxation, in VASP, 4 runs (196 to 208 atoms): 561 to 14,140 s each on 32 vCPUs (AMD EPYC).", "r²SCAN single point with optical matrix elements, in VASP, 6 runs (196 to 208 atoms): 2,356 to 20,915 s each on 32 vCPUs (AMD EPYC).", "PBEsol single point with optical matrix elements, in VASP, 6 runs (196 to 208 atoms): 1,622 to 9,657 s each on 32 vCPUs (AMD EPYC, Intel Xeon).", "LDA single point with optical matrix elements, in VASP, 6 runs (196 to 208 atoms): 2,012 to 6,192 s each on 32 vCPUs (AMD EPYC, Intel Xeon)."]}